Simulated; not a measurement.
{"formula": "HfRhIr", "space_group": "P6_3/mmc", "property": "optical response and colour of a metal", "method": {"name": "r²SCAN", "program": "dft", "known_error": "In our tests on 21 metals, its reflectance near 633 nm missed the measured one by 4 percentage points in the median, but by 19 to 28 in copper, TiN and AuAl₂, and in an earlier test by 38 in VN."}, "notes": ["The spectrum is that of independent particles, without local fields or spin–orbit coupling. The free electrons' damping isn't calculated, but taken as 0.1 eV. The transitions between bands are smeared by 0.1 eV, and their lifetimes, which would smooth peaks and dips, are left out.", "A reflectance is a flat surface's at normal incidence, and the colour is that of its mirror reflection in daylight. They and ε are means over polarisations. The film is free-standing and has that mean ε, and the sunlight is AM1.5G. The sphere is far smaller than the wavelength, and a value for a range is a mean over photon energy.", "The lowest plasmon is taken as the first energy at which ε₁ rises through zero with an ε₂ under 2, or under 5 if that zero is sharp. The strongest peak of energy loss can lie far higher. Over 8 eV ε₁ often grazes zero, so the plasmon can be many eV wide, and another zero could have counted. Its energy hasn't been tested against measurement."], "values": {"unscreened_plasma_energy_of_free_electrons_eV": 4.42, "least_unscreened_plasma_energy_over_polarisations_eV": 3.74, "polarisation_of_plasmon_and_onset": "along c", "lowest_plasmon_eV": 10.73, "interband_onset_eV": null, "reflectance_percent": {"450 nm": 55, "550 nm": 47, "633 nm": 50, "650 nm": 50}, "permittivity_at_633_nm": {"ε1": 8.5, "ε2": 21}, "interband_ε2": {"0.5 eV": 40, "0.75 eV": 35, "1 eV": 20, "1.25 eV": 16, "1.5 eV": 17, "2 eV": 21, "3 eV": 21, "5 eV": 16}, "colour_CIELAB": {"L*": 75, "a*": 3, "b*": -6, "C*": 7}, "sunlight_absorbed_by_an_opaque_piece_percent": 46, "daylight_through_a_10_nm_film_percent": 21, "width_of_hyperbolic_range_eV": 0.0, "absorption_of_a_small_sphere_in_water_um2_per_um3": {"400 to 700 nm": 9.3, "700 to 1350 nm": 5.6}, "mean_interband_ε2_from_800_to_2500_nm": 25}, "structure": {"cell": {"a": 4.475, "c": 5.487}, "sites": [["Hf", "2c", "1/3", "2/3", 0.25], ["Rh", "2d", "1/3", "2/3", 0.75], ["Ir", "2a", 0, 0, 0]], "relaxed_in": "r²SCAN", "starting_structure": "a calculated one from the Alexandria database"}, "ground_state": {"method": "r²SCAN", "program": "dft", "energy_above_hull_meV_per_atom": 78, "magnetic_order": "none"}, "notes_on_the_results": {"notes": ["The free electrons' plasma energy is 4.42 eV (3.7 across c and 5.5 along c). The plasmon is given for light polarised along c, where the crystal conducts best. That polarisation's ε₁ first rises through zero at 1.51 eV, but with an ε₂ of 8.1 that is too damped to count as a plasmon. The lowest zero that is sharp, or has little loss, is the plasmon at 10.73 eV.", "Up to 8 eV, the mean ε₂ of the transitions between bands has local peaks of 24 at 1.8 eV, 26 at 2.7 eV and 18 at 4.8 eV. For light polarised along c, the ε₂ of the transitions between bands is already over 1 at 0.3 eV, the lowest energy that is looked at, so no onset is given. A clear window, in which it stays under 1 just above the plasmon, is looked for only where the plasmon lies under 5 eV.", "At 633 nm, by axis, ε is 8.2 + 25i across c and 9.0 + 14i along c. Depending on the polarisation, it reflects 53% across c and 42% along c, a contrast of 11 points.", "Between 0.5 and 5 eV, a small sphere of it in water absorbs with its most prominent peak at 3.32 eV, where its cross-section for each volume is 22 μm² per μm³ and ε is 2.0 + 13i for the polarisation that absorbs most. By 5 eV that cross-section has risen further, to 34. The sphere's plasmon needs ε₁ near −3.5 and a small ε₂.", "From 3.94 eV to 4.66 eV, ε₁ is negative for one polarisation and positive for another, and that is the widest of several such stretches. But to count as hyperbolic it has to be larger in size than ε₂ in both, and no such range is 0.05 eV wide. Within that stretch it comes nearest at 4.34 eV, where ε is 3.2 + 15i across c and −2.8 + 13i along c."]}, "run_times": {"this_property": ["r²SCAN single point with independent-particle optics (6 atoms, 800 k-points, 121 bands, k·p interpolation between the k-points): 91 s on 4 vCPUs (Intel Xeon)."]}}